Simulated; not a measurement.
{"series": "Responses to fields and strains: Hf0.5Zr0.5O2 with n Gd on cation sites, n Sc on cation sites and n anion vacancies, in a cell of 32 formula units, stress-free", "what_changes": "the number n", "about": "These values are gathered from the members' own records, and the series may have further members that aren't given here. A pair of members is compared in the methods that have both. The methods disagree on it if two put it in opposite orders, each by more than any stated margin, and it's otherwise too close to tell if one is within that margin. Signs are counted likewise. A percentage is null where the mean size is within the margin. Agreement between methods doesn't show that they're right.", "quantities": [{"quantity": "the polar phase's mean static permittivity", "methods_and_checks": ["DFT, for one domain at 0 K, from structures that the learned potential PET-MAD proposed. Each functional has its own relaxations. Against measurements, the static permittivity of stress-free cells in r²SCAN+rVV10 had errors of −31 to +145% (8 values) in HfO2 and its alloys and −11 to +27% (6 values) in ZrO2 and its alloys."], "members": [{"member": "n = 0 (Hf16Zr16O64)", "r²SCAN+rVV10": 22.9, "r²SCAN": 23.6, "PBEsol": 24.2, "LDA": 22.7, "HSE06": 22.7}, {"member": "n = 1 (Hf15Zr15GdScO63)", "r²SCAN+rVV10": 23.4, "r²SCAN": 24.1, "PBEsol": 24.8, "LDA": 23.4, "HSE06": 23.2}, {"member": "n = 2 (Hf14Zr14Gd2Sc2O62)", "note": "In every method the polar cell lies 34 to 41% of the way from the pure phase to the tetragonal phase, so its piezoelectric constants can be far from an undistorted one's.", "r²SCAN+rVV10": 26.4, "r²SCAN": 26.9, "PBEsol": 28.3, "LDA": 27.6, "HSE06": 25.7}], "agreement": {"margin": 0.3, "all methods": {"on_each_member's_sign": {"agree": 3, "disagree": 0}, "on_each_pair's_order": {"agree": 3, "disagree": 0}}, "r²SCAN against r²SCAN+rVV10": {"on_each_member's_sign": {"agree": 3, "disagree": 0}, "on_each_pair's_order": {"agree": 3, "disagree": 0}, "mean_difference": 0.633, "mean_absolute_difference_as_percent_of_the_mean_size": 2.6, "mean_absolute_difference_in_changes_between_members_as_percent_of_their_mean_size": 5.7}, "PBEsol against r²SCAN+rVV10": {"on_each_member's_sign": {"agree": 3, "disagree": 0}, "on_each_pair's_order": {"agree": 3, "disagree": 0}, "mean_difference": 1.53, "mean_absolute_difference_as_percent_of_the_mean_size": 6.3, "mean_absolute_difference_in_changes_between_members_as_percent_of_their_mean_size": 17.1}, "LDA against r²SCAN+rVV10": {"on_each_member's_sign": {"agree": 3, "disagree": 0}, "on_each_pair's_order": {"agree": 3, "disagree": 0}, "mean_difference": 0.333, "mean_absolute_difference_as_percent_of_the_mean_size": 1.9, "mean_absolute_difference_in_changes_between_members_as_percent_of_their_mean_size": 40.0}, "HSE06 against r²SCAN+rVV10": {"on_each_member's_sign": {"agree": 3, "disagree": 0}, "on_each_pair's_order": {"agree": 3, "disagree": 0}, "mean_difference": -0.367, "mean_absolute_difference_as_percent_of_the_mean_size": 1.5, "mean_absolute_difference_in_changes_between_members_as_percent_of_their_mean_size": 14.3}}}, {"quantity": "the polar phase's e33, in C/m²", "methods_and_checks": ["DFT, for one domain at 0 K, from structures that the learned potential PET-MAD proposed. Each functional has its own relaxations. Signs are for an axis along the polarisation, as counted from the fluorite structure. This quantity wasn't checked against measurements in HfO2 or ZrO2."], "members": [{"member": "n = 0 (Hf16Zr16O64)", "r²SCAN+rVV10": -1.52, "r²SCAN": -1.37, "PBEsol": -1.44, "LDA": -1.61, "HSE06": -1.35}, {"member": "n = 1 (Hf15Zr15GdScO63)", "r²SCAN+rVV10": -1.47, "r²SCAN": -1.29, "PBEsol": -1.35, "LDA": -1.55, "HSE06": -1.22}, {"member": "n = 2 (Hf14Zr14Gd2Sc2O62)", "note": "In every method the polar cell lies 34 to 41% of the way from the pure phase to the tetragonal phase, so its piezoelectric constants can be far from an undistorted one's.", "PBEsol": 0.05, "LDA": 0.63, "HSE06": -0.1}]}, {"quantity": "the polar phase's d33 with its plane clamped, in pm/V", "methods_and_checks": ["DFT, for one domain at 0 K, from structures that the learned potential PET-MAD proposed. Each functional has its own relaxations. Signs are for an axis along the polarisation, as counted from the fluorite structure. This quantity wasn't checked against measurements in HfO2 or ZrO2."], "members": [{"member": "n = 0 (Hf16Zr16O64)", "r²SCAN+rVV10": -3.88, "r²SCAN": -3.48, "PBEsol": -3.82, "LDA": -4.16, "HSE06": -3.32}, {"member": "n = 1 (Hf15Zr15GdScO63)", "r²SCAN+rVV10": -3.83, "r²SCAN": -3.32, "PBEsol": -3.64, "LDA": -4.03, "HSE06": -3.06}, {"member": "n = 2 (Hf14Zr14Gd2Sc2O62)", "note": "In every method the polar cell lies 34 to 41% of the way from the pure phase to the tetragonal phase, so its piezoelectric constants can be far from an undistorted one's.", "r²SCAN": 0.11, "PBEsol": 0.45, "LDA": 2.29, "HSE06": -0.13}]}, {"quantity": "the tetragonal phase's mean static permittivity", "methods_and_checks": ["DFT, for one domain at 0 K, from structures that the learned potential PET-MAD proposed. Each functional has its own relaxations. Against measurements, the static permittivity of stress-free cells in r²SCAN+rVV10 had errors of −31 to +145% (8 values) in HfO2 and its alloys and −11 to +27% (6 values) in ZrO2 and its alloys."], "members": [{"member": "n = 0 (Hf16Zr16O64)", "r²SCAN+rVV10": 60.2, "r²SCAN": 77.3, "PBEsol": 63.4, "LDA": 46.2, "HSE06": 62.9}, {"member": "n = 1 (Hf15Zr15GdScO63)", "note": "In r²SCAN and HSE06 the tetragonal cell has distorted with the cell's own period, and only 53% of the Hf and Zr that could have eight bonds keep them. That can halve its permittivity. The other methods are in a less distorted form.", "r²SCAN+rVV10": 52.4, "r²SCAN": 36.2, "PBEsol": 55.9, "LDA": 42.0, "HSE06": 33.8}, {"member": "n = 2 (Hf14Zr14Gd2Sc2O62)", "note": "In r²SCAN+rVV10, r²SCAN, PBEsol and HSE06 the tetragonal cell has distorted with the cell's own period, and only 71 to 76% of the Hf and Zr that could have eight bonds keep them. That can halve its permittivity.", "r²SCAN+rVV10": 34.3, "r²SCAN": 36.6, "PBEsol": 36.1, "LDA": 32.9, "HSE06": 34.8}], "agreement": {"margin": 0.5, "all methods": {"on_each_member's_sign": {"agree": 3, "disagree": 0}, "on_each_pair's_order": {"agree": 2, "disagree": 1}}, "r²SCAN against r²SCAN+rVV10": {"on_each_member's_sign": {"agree": 3, "disagree": 0}, "on_each_pair's_order": {"agree": 2, "disagree": 0, "too_close_to_tell": 1}, "mean_difference": 1.07, "mean_absolute_difference_as_percent_of_the_mean_size": 24.2, "mean_absolute_difference_in_changes_between_members_as_percent_of_their_mean_size": 128.6}, "PBEsol against r²SCAN+rVV10": {"on_each_member's_sign": {"agree": 3, "disagree": 0}, "on_each_pair's_order": {"agree": 3, "disagree": 0}, "mean_difference": 2.83, "mean_absolute_difference_as_percent_of_the_mean_size": 5.8, "mean_absolute_difference_in_changes_between_members_as_percent_of_their_mean_size": 6.6}, "LDA against r²SCAN+rVV10": {"on_each_member's_sign": {"agree": 3, "disagree": 0}, "on_each_pair's_order": {"agree": 3, "disagree": 0}, "mean_difference": -8.6, "mean_absolute_difference_as_percent_of_the_mean_size": 17.6, "mean_absolute_difference_in_changes_between_members_as_percent_of_their_mean_size": 48.6}, "HSE06 against r²SCAN+rVV10": {"on_each_member's_sign": {"agree": 3, "disagree": 0}, "on_each_pair's_order": {"agree": 2, "disagree": 1}, "mean_difference": -5.13, "mean_absolute_difference_as_percent_of_the_mean_size": 14.8, "mean_absolute_difference_in_changes_between_members_as_percent_of_their_mean_size": 82.2}}}, {"quantity": "the monoclinic phase's mean static permittivity", "methods_and_checks": ["DFT, for one domain at 0 K, from structures that the learned potential PET-MAD proposed. Each functional has its own relaxations. Against measurements, the static permittivity of stress-free cells in r²SCAN+rVV10 had errors of −31 to +145% (8 values) in HfO2 and its alloys and −11 to +27% (6 values) in ZrO2 and its alloys."], "members": [{"member": "n = 0 (Hf16Zr16O64)", "r²SCAN+rVV10": 18.5, "r²SCAN": 18.8, "PBEsol": 19.4, "LDA": 18.5, "HSE06": 18.1}, {"member": "n = 1 (Hf15Zr15GdScO63)", "r²SCAN+rVV10": 18.3, "r²SCAN": 18.7, "PBEsol": 19.2, "LDA": 18.2, "HSE06": 18.0}, {"member": "n = 2 (Hf14Zr14Gd2Sc2O62)", "r²SCAN+rVV10": 18.0, "r²SCAN": 18.5, "PBEsol": 18.9, "LDA": 17.9, "HSE06": 17.9}], "agreement": {"margin": 0.2, "all methods": {"on_each_member's_sign": {"agree": 3, "disagree": 0}, "on_each_pair's_order": {"agree": 0, "disagree": 0, "too_close_to_tell": 3}}, "r²SCAN against r²SCAN+rVV10": {"on_each_member's_sign": {"agree": 3, "disagree": 0}, "on_each_pair's_order": {"agree": 1, "disagree": 0, "too_close_to_tell": 2}, "mean_difference": 0.4, "mean_absolute_difference_as_percent_of_the_mean_size": 2.2, "mean_absolute_difference_in_changes_between_members_as_percent_of_their_mean_size": 40.0}, "PBEsol against r²SCAN+rVV10": {"on_each_member's_sign": {"agree": 3, "disagree": 0}, "on_each_pair's_order": {"agree": 2, "disagree": 0, "too_close_to_tell": 1}, "mean_difference": 0.9, "mean_absolute_difference_as_percent_of_the_mean_size": 4.9, "mean_absolute_difference_in_changes_between_members_as_percent_of_their_mean_size": 0.0}, "LDA against r²SCAN+rVV10": {"on_each_member's_sign": {"agree": 3, "disagree": 0}, "on_each_pair's_order": {"agree": 2, "disagree": 0, "too_close_to_tell": 1}, "mean_difference": -0.0667, "mean_absolute_difference_as_percent_of_the_mean_size": 0.4, "mean_absolute_difference_in_changes_between_members_as_percent_of_their_mean_size": 20.0}, "HSE06 against r²SCAN+rVV10": {"on_each_member's_sign": {"agree": 3, "disagree": 0}, "on_each_pair's_order": {"agree": 0, "disagree": 0, "too_close_to_tell": 3}, "mean_difference": -0.267, "mean_absolute_difference_as_percent_of_the_mean_size": 1.5, "mean_absolute_difference_in_changes_between_members_as_percent_of_their_mean_size": 60.0}}}]}